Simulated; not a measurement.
{"formula": "SrAu4Al8Si", "space_group": "P4mm", "property": "optical response and colour of a metal", "method": {"name": "r²SCAN", "program": "dft", "known_error": "In our tests on 21 metals, its reflectance near 633 nm missed the measured one by 4 percentage points in the median, but by 19 to 28 in copper, TiN and AuAl₂, and in an earlier test by 38 in VN."}, "notes": ["The spectrum is that of independent particles, without local fields or spin–orbit coupling. The free electrons' damping isn't calculated, but taken as 0.1 eV. The transitions between bands are smeared by 0.1 eV, and their lifetimes, which would smooth peaks and dips, are left out.", "A reflectance is a flat surface's at normal incidence, and the colour is that of its mirror reflection in daylight. They and ε are means over polarisations. The film is free-standing and has that mean ε, and the sunlight is AM1.5G. The sphere is far smaller than the wavelength, and a value for a range is a mean over photon energy. The dip is the lowest clear local minimum from 390 to 750 nm, and its place is only rough.", "r²SCAN puts the filled d bands of Au too high, so any transitions from them begin too low, in a true metal by some tenths of an eV.", "The lowest plasmon is taken as the first energy at which ε₁ rises through zero with an ε₂ under 2, or under 5 if that zero is sharp. The strongest peak of energy loss can lie far higher. Over 8 eV ε₁ often grazes zero, so the plasmon can be many eV wide, and another zero could have counted. Its energy hasn't been tested against measurement."], "structure": {"cell": {"a": 4.277, "c": 14.438}, "sites": [["Sr", "1a", 0, 0, 0], ["Au", "1a", 0, 0, 0.2874], ["Au", "1a", 0, 0, 0.7009], ["Au", "1b", 0.5, 0.5, 0.4946], ["Au", "1b", 0.5, 0.5, 0.9075], ["Al", "2c", 0.5, 0, 0.1887], ["Al", "2c", 0.5, 0, 0.3915], ["Al", "2c", 0.5, 0, 0.5993], ["Al", "2c", 0.5, 0, 0.8037], ["Si", "1b", 0.5, 0.5, 0.0827]], "relaxed_in": "r²SCAN", "starting_structure": "a calculated one, made by putting other elements into a structure from the Materials Project or the Crystallography Open Database and relaxing it with the learned potential PET-OMat"}, "values": {"unscreened_plasma_energy_of_free_electrons_eV": 4.63, "least_unscreened_plasma_energy_over_polarisations_eV": 2.61, "polarisation_of_plasmon_and_onset": "across c", "lowest_plasmon_eV": 15.21, "interband_onset_eV": null, "reflectance_percent": {"450 nm": 48, "550 nm": 32, "633 nm": 37, "650 nm": 42}, "permittivity_at_633_nm": {"ε1": -0.59, "ε2": 6.3}, "dip_in_reflectance": {"wavelength_nm": 580, "reflectance_percent": 29}, "interband_ε2": {"0.5 eV": 90, "0.75 eV": 62, "1 eV": 32, "1.25 eV": 18, "1.5 eV": 12, "2 eV": 6.0, "3 eV": 18, "5 eV": 7.1}, "plasmonic_quality_−ε1/ε2_at_633_nm": 0.09, "colour_CIELAB": {"L*": 65, "a*": 6, "b*": -16, "C*": 17}, "sunlight_absorbed_by_an_opaque_piece_percent": 40, "daylight_through_a_10_nm_film_percent": 46, "width_of_hyperbolic_range_eV": 0.0, "absorption_of_a_small_sphere_in_water_um2_per_um3": {"400 to 700 nm": 16, "700 to 1350 nm": 7.1}, "mean_interband_ε2_from_800_to_2500_nm": 39}, "ground_state": {"method": "r²SCAN", "program": "dft", "energy_above_hull_meV_per_atom": 13, "magnetic_order": "none"}, "notes_on_the_results": {"notes": ["The free electrons' plasma energy is 4.63 eV (5.4 across c and 2.6 along c). The plasmon is given for light polarised across c, where the crystal conducts best. That polarisation's ε₁ first rises through zero at 1.94 eV, but with an ε₂ of 6.0 that is too damped to count as a plasmon. The lowest zero that is sharp, or has little loss, is the plasmon at 15.21 eV.", "Up to 8 eV, the mean ε₂ of the transitions between bands has a local peak of 19 at 3.3 eV. For light polarised across c, the ε₂ of the transitions between bands is already over 1 at 0.3 eV, the lowest energy that is looked at, so no onset is given. A clear window, in which it stays under 1 just above the plasmon, is looked for only where the plasmon lies under 5 eV.", "At 633 nm, by axis, ε is 0.32 + 6.0i across c and −2.4 + 6.7i along c. Depending on the polarisation, it reflects 33% across c and 45% along c, a contrast of 12 points.", "Between 0.5 and 5 eV, a small sphere of it in water absorbs with its most prominent peak at 1.87 eV, where its cross-section for each volume is 29 μm² per μm³ and ε is −1.8 + 6.0i for the polarisation that absorbs most. By 5 eV that cross-section has risen further, to 71. The sphere's plasmon needs ε₁ near −3.5 and a small ε₂.", "From 0.3 eV, the lowest energy that is looked at, to 0.65 eV, ε₁ is negative for one polarisation and positive for another, and that is the widest of several such stretches. But to count as hyperbolic it has to be larger in size than ε₂ in both, and no such range is 0.05 eV wide. Within that stretch it comes nearest at 0.37 eV, where ε is −170 + 159i across c and 47 + 117i along c.", "The remaining notes are on the crystal's structure and ground state.", "The crystal lies 13 meV per atom above another structure of this formula, one built by analogy with a form of SmAu₄Al₈Si, in space group I4/mmm."]}, "run_times": {"this_property": ["r²SCAN single point with independent-particle optics (14 atoms, 294 k-points, 82 empty bands): 13 min on 4 vCPUs (AMD EPYC)."]}}